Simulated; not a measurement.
{"title": "On bare hexagonal La₂O₃(0001), TiCl₄ converts the oxide: one La atom leaves with Cl ligands, and the rest of the reagent stays", "sort": "conversion", "process": "A model of a step in thermal atomic layer etching. Materials and reagents are varied systematically, so this pair needn't be a known or workable etch.", "surface": "bare hexagonal La₂O₃(0001). The reacting atom is one of the top La atoms, chosen for its low coordination. It starts with 6 O as neighbours.", "notation": "Each energy is that of its equation's right side less the left, so it's negative where energy is released. What isn't in square brackets is a gas.", "series": [{"series": "On oxides, TiCl₄ converts the oxide: a metal atom leaves with Cl ligands, and the rest of the reagent stays", "what_changes": "the surface", "here": "bare hexagonal La₂O₃(0001)"}, {"series": "On bare hexagonal La₂O₃(0001), a reagent converts the oxide: one La atom leaves with Cl ligands, and the rest of the reagent stays", "what_changes": "the reagent", "here": "TiCl₄"}, {"series": "On bare hexagonal La₂O₃(0001), MCl₄ converts the oxide: one La atom leaves with Cl ligands, and the rest of the reagent stays", "what_changes": "the central atom M", "here": "Ti"}], "method": {"slab": "The slab was cut from the bulk crystal, with 2 layers of five planes, of which the lowest is held. Its back is bare and relaxed. For this record DFT relaxed all but the 45 held atoms of the slab's 90 (La₃₆O₅₄), in a periodic cell of 11.79 by 11.79 Å at 120° (1.20 nm²) that is 30 Å high.", "dft": "Plane-wave PAW DFT in our DFT code, with a cutoff of 570 eV (around which the plane waves fade out), a 2×2 mesh of k-points shifted from Γ by 0.5 and 0.5 of a step, Gaussian smearing of 0.02 eV and a dipole correction. Each gas is one molecule in a box, at the same cutoff. Structures were converged on r²SCAN+rVV10's own forces, to 0.03 eV/Å unless a doubt says otherwise, by our optimiser, in which a learned potential only chooses the next point. Each energy is then a single point with a search for lower electronic states, magnetic ones included. The values in HSE06-D3(BJ), rev-vdW-DF2, RPBE and ωB97M-V are such single points on r²SCAN+rVV10's structures, and not those methods' own minima or saddles. RPBE has no dispersion term, so can put a state that dispersion binds, as it does a large adsorbed molecule, far too high.", "search": "Each changed surface was searched with the potential PET-MAD-S 1.6, learned from r²SCAN without spin, with D3(BJ) added, in 432 relaxations from random starts, short hot dynamics, ligands placed anew and hops of anions. Only forms in which every ligand is whole and bonded to some metal atom or the new centre, and no other metal atom has moved by over 1.6 Å, were counted. Those counts include a deeper search, from new starts and with more moves of anions, for the surface with 1 Ti in place of its La atom, and 1 Cl adsorbed. Molecules' shapes and spins were searched with the learned potential OrbMol-v2. DFT relaxed the lowest one or few of each, and its own lowest is given. A lower form may exist."}, "known_errors": ["This sort of step hasn't been checked against measurements on surfaces.", "A search with twice the effort and another seed led DFT to a form of one of the changed surfaces over 0.1 eV lower in 11 of 46 repeated cases (by up to 1.33 eV). Those repeats were made without any deeper search. On halides, slabs with 1.5 to 2.1 times the atoms changed 12 cases' energies by 0.076 eV on average (2.1% of their mean size), and by at most 0.22. VASP, on the same structures and where it found the same total moments, changed 26 cases' energies by 0.035 eV on average (1.3% of their mean size), and by at most 0.18. A finer k-mesh changed 24 cases' energies by 0.007 eV on average (0.2% of their mean size), and by at most 0.08.", "With two or more ligands on the atom, one search alone can miss a far lower form. ", "Molecules and crystals passed our check of the changes between like cases, against measured or tabulated enthalpies, which include the vibrations that these energies lack. r²SCAN+rVV10's mean errors, with their shares of the enthalpies' mean size, were 0.17 eV (5%) for 19 sublimations of halides, 0.10 eV (9%) for 13 gaseous dimers and adducts, 0.31 eV (33%) for 9 gas reactions that each exchange two to four F for Cl (half of it from InF₃ alone) and 0.33 eV (35%) for 4 reactions that form gaseous acetylacetonates. In the first two groups its values mostly lie above the enthalpies. On r²SCAN+rVV10's structures the four shares were 4, 8, 50 and 52% in HSE06-D3(BJ); 11, 10, 39 and 46% in rev-vdW-DF2; 43, 42, 41 and 53% in RPBE; 4, 5, 35 and 24% in ωB97M-V.", "Energies are electronic ones, extrapolated to no smearing, with no zero-point, thermal or entropy terms and no spin–orbit coupling. They hold for this slab and coverage, and the slab's size wasn't varied for this case.", "These are differences between minima. No barrier was calculated, nor any decomposition of the ligands, and each gas is the one written molecule, though some would condense or form larger ones.", "A conversion counts from the free reagent and the bare surface, so it includes the binding of all that stays. The merely adsorbed reagent may lie far lower, so a negative value doesn't show that the oxide is etched."], "values": [{"quantity": "energy of the conversion", "definition": "[the starting surface] + TiCl₄ → [the surface with 1 Ti in place of its La atom, and 1 Cl adsorbed] + LaCl₃", "eV": {"r²SCAN+rVV10": -0.64, "HSE06-D3(BJ)": -0.75, "rev-vdW-DF2": -0.38, "RPBE": -0.65, "ωB97M-V": -0.73}, "agreement": "The 4 methods with dispersion agree on the sign, and span 0.37 eV, or 58% of r²SCAN+rVV10's value. RPBE, without dispersion, has the same sign as r²SCAN+rVV10."}], "states": {"about": "All of these are r²SCAN+rVV10's, unless a key names another method. An atom's number is its place in the cell, and a bonded neighbour is any atom within about 1.3 times the sum of the covalent radii. A slab's gap and edges are those of the whole thin slab at its k-points, surface states and underside included, so they aren't the material's own. Those points omit Γ, so they can overstate even the slab's gap, and serve only to compare states. Where a molecule has no bound empty level, its LUMO is a state of its box. The dipole is the whole cell's, and is positive where its positive end is on top. Numbers differ from state to state. Positions are those of the reacting atom, its ligands and their bonded neighbours, or of the atoms around a vacancy, with the vacuum along +z.", "each": [{"state": "the starting surface", "formula": "La₃₆O₅₄", "bonded_neighbours_Å": {"La78": "O87 2.35, O90 2.35, O86 2.35, O69 2.72, O70 2.72, O72 2.72"}, "bonds_that_tie_it_to_the_surface_Å": {"La78": [2.35, 2.35, 2.35, 2.72, 2.72, 2.72]}, "bader_charges_e": {"La78": 2.09}, "gap_eV": {"r²SCAN+rVV10": 4.45, "HSE06-D3(BJ)": 5.39}, "band_edges_from_the_vacuum_eV": {"r²SCAN+rVV10": {"highest_filled": -5.74, "lowest_empty": -1.29}, "HSE06-D3(BJ)": {"highest_filled": -6.37, "lowest_empty": -0.98}}, "dipole_e_Å": 0.01, "positions_Å": "O69 0.00 6.80 14.16; O70 1.96 10.20 14.16; O72 3.92 6.80 14.16; La78 1.96 7.94 15.67; O86 1.96 5.67 16.27; O87 0.00 9.07 16.27; O90 3.92 9.07 16.27"}, {"state": "TiCl₄", "formula": "TiCl₄", "bonded_neighbours_Å": {"Ti1": "Cl3 2.17, Cl4 2.17, Cl5 2.17, Cl2 2.17"}, "bader_charges_e": {"Ti1": 2.03, "Cl5": -0.51}}, {"state": "the surface with 1 Ti in place of its La atom, and 1 Cl adsorbed", "formula": "La₃₅TiO₅₄Cl", "other_starts_relaxed_by_dft_lie_higher_by_eV": [0.05, 0.05, 0.1], "bonded_neighbours_Å": {"Ti90": "O89 1.85, O86 1.86, O85 1.86, O69 1.90"}, "bonds_that_tie_it_to_the_surface_Å": {"Ti90": [1.85, 1.86, 1.86, 1.9]}, "ligands'_bonds_to_metal_atoms_Å": ["Cl: Cl91–La73 3.30, Cl91–La78 2.95, Cl91–La80 2.95"], "bader_charges_e": {"Ti90": 2.21, "Cl91": -0.78}, "gap_eV": {"r²SCAN+rVV10": 3.81, "HSE06-D3(BJ)": 4.9}, "band_edges_from_the_vacuum_eV": {"r²SCAN+rVV10": {"highest_filled": -5.81, "lowest_empty": -2.0}, "HSE06-D3(BJ)": {"highest_filled": -6.45, "lowest_empty": -1.55}}, "dipole_e_Å": -0.22, "positions_Å": "O69 0.55 7.12 14.32; La73 7.73 11.27 15.80; La78 3.81 11.32 15.68; La80 5.81 7.84 15.67; O85 1.92 6.07 16.42; O86 0.32 8.84 16.41; O89 3.25 8.68 15.46; Ti90 1.66 7.76 15.71; Cl91 5.41 9.92 17.72"}, {"state": "LaCl₃", "formula": "LaCl₃", "bonded_neighbours_Å": {"La1": "Cl3 2.58, Cl4 2.58, Cl2 2.58"}, "bader_charges_e": {"La1": 2.07, "Cl2": -0.69, "Cl3": -0.69, "Cl4": -0.69}, "homo_lumo_gap_eV": {"r²SCAN+rVV10": 4.88, "HSE06-D3(BJ)": 5.58}, "positions_Å": "La1 8.31 8.38 8.52; Cl2 6.22 7.99 7.06; Cl3 9.83 6.35 8.91; Cl4 9.49 10.66 8.24"}]}, "run_times": ["r²SCAN+rVV10 relaxation in our DFT code, with the learned potential PET-MAD choosing the steps, 5 runs (90 to 91 atoms): 78 to 381 s each on 16 vCPUs (AMD EPYC, Intel Xeon).", "r²SCAN+rVV10 single point in our DFT code, with a search for lower electronic states, 5 runs (90 to 91 atoms): 175 to 375 s each on 16 vCPUs (AMD EPYC, Intel Xeon).", "search for low forms with the learned potential PET-MAD and D3(BJ), 4 runs (91 to 92 atoms): 1,321 to 3,362 s each on 16 vCPUs (AMD EPYC, Intel Xeon).", "search for low forms with the learned potential PET-MAD and D3(BJ) (90 atoms): 1,950 s on 32 vCPUs (AMD EPYC).", "rev-vdW-DF2 single point in our DFT code, with a search for lower electronic states, 2 runs (90 to 91 atoms): 117 to 210 s each on 16 vCPUs (AMD EPYC, Intel Xeon).", "RPBE single point in our DFT code, with a search for lower electronic states, 2 runs (90 to 91 atoms): 113 to 182 s each on 16 vCPUs (AMD EPYC).", "HSE06-D3(BJ) single point in our DFT code, with a search for lower electronic states (90 atoms): 36 s on one H200.", "ωB97M-V single point in our DFT code, with a search for lower electronic states (90 atoms): 90 s on one H200.", "search for a molecule's low forms with the learned potential OrbMol-v2, 2 runs (4 to 5 atoms): 12 to 16 s each on 8 vCPUs (AMD EPYC).", "r²SCAN+rVV10 relaxation of a molecule in our DFT code, with the learned potential OrbMol-v2 choosing the steps, 2 runs (4 to 5 atoms): 15 to 17 s each on 16 vCPUs (AMD EPYC).", "r²SCAN+rVV10 single point of a molecule in our DFT code, with a search for lower electronic states, 2 runs (4 to 5 atoms): 38 to 44 s each on 8 vCPUs (AMD EPYC).", "rev-vdW-DF2 single point of a molecule in our DFT code, with a search for lower electronic states, 2 runs (4 to 5 atoms): 26 to 27 s each on 8 vCPUs (AMD EPYC).", "RPBE single point of a molecule in our DFT code, with a search for lower electronic states, 2 runs (4 to 5 atoms): 11 to 13 s each on 8 vCPUs (AMD EPYC).", "HSE06-D3(BJ) single point of a molecule in our DFT code, with a search for lower electronic states (5 atoms): 10 s on one H100.", "ωB97M-V single point of a molecule in our DFT code, with a search for lower electronic states (5 atoms): 16 s on one H200.", "a run of our DFT code that needed more memory, 2 runs (91 atoms): 858 to 3,139 s each on 16 vCPUs (AMD EPYC 9755).", "HSE06-D3(BJ) single point in our DFT code, with a search for lower electronic states (91 atoms): 1,392 s on 32 vCPUs (Intel Xeon).", "ωB97M-V single point in our DFT code, with a search for lower electronic states (91 atoms): 4,472 s on 32 vCPUs (Intel Xeon).", "HSE06-D3(BJ) single point of a molecule in our DFT code, with a search for lower electronic states (4 atoms): 31 s on 8 vCPUs (AMD EPYC).", "ωB97M-V single point of a molecule in our DFT code, with a search for lower electronic states (4 atoms): 78 s on 8 vCPUs (AMD EPYC)."]}